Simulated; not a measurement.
{"series": "Adatoms on W(110) with Au in a quarter of its top layer", "what_changes": "the adatom", "about": "These values are gathered from the members' own records, and the series may have further members that aren't given here. A pair of members is compared in the methods that have both. The methods disagree on it if two put it in opposite orders, each by more than any stated margin, and it's otherwise too close to tell if one is within that margin. Signs are counted likewise. A percentage is null where the mean size is within the margin. Agreement between methods doesn't show that they're right.", "quantities": [{"quantity": "barrier for hopping, in the easiest direction, in eV", "methods_and_checks": ["Plane-wave PAW in the DFT code. Sites and paths were searched on a learned potential that was corrected to each member's first method, and were converged in every semilocal one, while any hybrid's values are single points. A barrier for hopping is the highest saddle on the lowest route that was found from the adatom's lowest site to a copy of it, less that site's energy. On flat faces, mostly of metals, r²SCAN+rVV10's barriers have a median error of 26% against 87 measurements, which misses our mark of 20%. No strained, capped, alloyed or partly covered metal was among them."], "members": [{"member": "Cu", "r²SCAN+rVV10": 0.641, "PBEsol": 0.654, "RPBE": 0.582}, {"member": "Mo", "r²SCAN+rVV10": 1.634, "PBEsol": 1.611, "RPBE": 1.734}, {"member": "Ru", "note": "Its own record lists a doubt, and the adatom is only metastable on the surface. A rearranged structure has an adsorption energy of -7.68 eV in r²SCAN+rVV10.", "r²SCAN+rVV10": 1.783, "PBEsol": 1.741, "RPBE": 1.606}, {"member": "W", "r²SCAN+rVV10": 1.743, "PBEsol": 1.723, "RPBE": 1.586}], "agreement": {"margin": 0.02, "all methods": {"on_each_member's_sign": {"agree": 4, "disagree": 0}, "on_each_pair's_order": {"agree": 3, "disagree": 2, "too_close_to_tell": 1}}, "PBEsol against r²SCAN+rVV10": {"on_each_member's_sign": {"agree": 4, "disagree": 0}, "on_each_pair's_order": {"agree": 5, "disagree": 0, "too_close_to_tell": 1}, "mean_difference": -0.018, "mean_absolute_difference_as_percent_of_the_mean_size": 1.7, "mean_absolute_difference_in_changes_between_members_as_percent_of_their_mean_size": 4.8}, "RPBE against r²SCAN+rVV10": {"on_each_member's_sign": {"agree": 4, "disagree": 0}, "on_each_pair's_order": {"agree": 3, "disagree": 2, "too_close_to_tell": 1}, "mean_difference": -0.0732, "mean_absolute_difference_as_percent_of_the_mean_size": 8.5, "mean_absolute_difference_in_changes_between_members_as_percent_of_their_mean_size": 26.3}}}, {"quantity": "barrier for exchange with a surface atom, in eV", "methods_and_checks": ["Plane-wave PAW in the DFT code. Sites and paths were searched on a learned potential that was corrected to each member's first method, and were converged in every semilocal one, while any hybrid's values are single points. In an exchange the adatom takes a surface atom's place, and that atom becomes the adatom. On flat faces, mostly of metals, r²SCAN+rVV10's barriers have a median error of 26% against 87 measurements, which misses our mark of 20%. No strained, capped, alloyed or partly covered metal was among them."], "members": [{"member": "Cu", "r²SCAN+rVV10": 0.465, "PBEsol": 0.531, "RPBE": 0.399}, {"member": "Mo", "r²SCAN+rVV10": 0.976, "PBEsol": 0.985, "RPBE": 0.866}, {"member": "Ru", "note": "Its own record lists a doubt, and the adatom is only metastable on the surface. A rearranged structure has an adsorption energy of -7.68 eV in r²SCAN+rVV10.", "r²SCAN+rVV10": 0.903, "PBEsol": 0.899, "RPBE": 0.782}], "agreement": {"margin": 0.02, "all methods": {"on_each_member's_sign": {"agree": 3, "disagree": 0}, "on_each_pair's_order": {"agree": 3, "disagree": 0}}, "PBEsol against r²SCAN+rVV10": {"on_each_member's_sign": {"agree": 3, "disagree": 0}, "on_each_pair's_order": {"agree": 3, "disagree": 0}, "mean_difference": 0.0237, "mean_absolute_difference_as_percent_of_the_mean_size": 3.4, "mean_absolute_difference_in_changes_between_members_as_percent_of_their_mean_size": 13.7}, "RPBE against r²SCAN+rVV10": {"on_each_member's_sign": {"agree": 3, "disagree": 0}, "on_each_pair's_order": {"agree": 3, "disagree": 0}, "mean_difference": -0.099, "mean_absolute_difference_as_percent_of_the_mean_size": 12.7, "mean_absolute_difference_in_changes_between_members_as_percent_of_their_mean_size": 10.8}}}, {"quantity": "adsorption energy, in eV", "methods_and_checks": ["Plane-wave PAW in the DFT code. Sites and paths were searched on a learned potential that was corrected to each member's first method, and were converged in every semilocal one, while any hybrid's values are single points. An adsorption energy is from the clean slab and the free atom, and is negative where the atom binds. Against 26 measured adsorption energies of metal atoms, nearly all on metals, r²SCAN+rVV10's median error is 26% (0.53 eV; always guessing the measured median gives 15%), and it binds too strongly in 21. That misses our mark of 10%."], "members": [{"member": "Cu", "r²SCAN+rVV10": -3.951, "PBEsol": -3.903, "RPBE": -3.094}, {"member": "Mo", "r²SCAN+rVV10": -5.153, "PBEsol": -6.206, "RPBE": -4.977}, {"member": "Ru", "note": "Its own record lists a doubt, and the adatom is only metastable on the surface. A rearranged structure has an adsorption energy of -7.68 eV in r²SCAN+rVV10.", "r²SCAN+rVV10": -6.551, "PBEsol": -7.495, "RPBE": -6.082}, {"member": "W", "r²SCAN+rVV10": -6.813, "PBEsol": -7.636, "RPBE": -6.369}], "agreement": {"margin": 0.02, "all methods": {"on_each_member's_sign": {"agree": 4, "disagree": 0}, "on_each_pair's_order": {"agree": 6, "disagree": 0}}, "PBEsol against r²SCAN+rVV10": {"on_each_member's_sign": {"agree": 4, "disagree": 0}, "on_each_pair's_order": {"agree": 6, "disagree": 0}, "mean_difference": -0.693, "mean_absolute_difference_as_percent_of_the_mean_size": 12.8, "mean_absolute_difference_in_changes_between_members_as_percent_of_their_mean_size": 34.3}, "RPBE against r²SCAN+rVV10": {"on_each_member's_sign": {"agree": 4, "disagree": 0}, "on_each_pair's_order": {"agree": 6, "disagree": 0}, "mean_difference": 0.486, "mean_absolute_difference_as_percent_of_the_mean_size": 8.7, "mean_absolute_difference_in_changes_between_members_as_percent_of_their_mean_size": 20.7}}}]}